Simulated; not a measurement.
{"formula": "C11H10N2O2", "space_group": "P2_1", "property": "electric field gradients and quadrupole couplings", "method": {"name": "r²SCAN+rVV10", "program": "dft", "known_error": "In our tests on 74 crystals, 83 quadrupole couplings of various elements lay typically 10% from the measured ones, and within 25% four times in five, though small ones can be far off."}, "notes": ["The gradients are for atoms at rest. Vzz is the tensor's principal value of largest size. A coupling is the size of eQVzz/h, for the isotope's tabulated quadrupole moment Q (Stone, IAEA, INDC(NDS)-0833, 2021). A site's number counts its element's sites in the structure's order.", "Our tests had no ²H, and no ¹⁴N in a molecule. Where water or a CH₃, NH₃ or NH₄ group turns, a measured coupling is an average, and can be far smaller.", "The remaining notes are on the crystal's structure and ground state.", "In a crystal of molecules, the gap in r²SCAN+rVV10 was typically 35 to 45% narrower than by G₀W₀ in our tests."], "caution": "Some of these results are doubtful; see the notes after them.", "structure": {"cell": {"a": 6.192, "b": 6.836, "c": 10.857, "beta": 99.99}, "sites": [["C", "2a", 0.0401, 0, 0.1582], ["C", "2a", 0.0192, 0.8474, 0.8514], ["C", "2a", 0.1482, 0.2467, 0.4487], ["C", "2a", 0.1623, 0.4592, 0.9055], ["C", "2a", 0.1595, 0.2423, 0.5778], ["C", "2a", 0.3319, 0.2178, 0.2574], ["C", "2a", 0.3055, 0.618, 0.9491], ["C", "2a", 0.335, 0.2127, 0.3966], ["C", "2a", 0.3581, 0.2053, 0.6559], ["C", "2a", 0.4545, 0.6735, 0.3959], ["C", "2a", 0.4665, 0.6764, 0.5247], ["H", "2a", -0.0072, 0.2787, 0.3892], ["H", "2a", 0.0127, 0.2679, 0.6172], ["H", "2a", 0.1561, 0.8852, 0.1921], ["H", "2a", 0.2158, 0.3107, 0.9257], ["H", "2a", 0.3004, 0.6391, 0.3359], ["H", "2a", 0.329, 0.9176, 0.9444], ["H", "2a", 0.3211, 0.6452, 0.5646], ["H", "2a", 0.3908, 0.3586, 0.229], ["H", "2a", 0.4393, 0.1038, 0.2316], ["H", "2a", 0.3666, 0.1992, 0.7565], ["O", "2a", 0.04, 0.5155, 0.1737], ["O", "2a", 0.4935, 0.6051, 0.0108], ["N", "2a", 0.1144, 0.1862, 0.1833], ["N", "2a", 0.2232, 0.8022, 0.9164]], "relaxed_in": "r²SCAN+rVV10", "starting_structure": "a measured one from the Crystallography Open Database"}, "values": {"sites": {"C1": {"Vzz_1e21_V_per_m2": -3.58, "asymmetry": 0.66}, "C2": {"Vzz_1e21_V_per_m2": 2.06, "asymmetry": 0.85}, "C3": {"Vzz_1e21_V_per_m2": 2.6, "asymmetry": 0.2}, "C4": {"Vzz_1e21_V_per_m2": 1.35, "asymmetry": 0.82}, "C5": {"Vzz_1e21_V_per_m2": 3.04, "asymmetry": 0.13}, "C6": {"Vzz_1e21_V_per_m2": 3.56, "asymmetry": 0.31}, "C7": {"Vzz_1e21_V_per_m2": 3.29, "asymmetry": 0.86}, "C8": {"Vzz_1e21_V_per_m2": 2.48, "asymmetry": 0.65}, "C9": {"Vzz_1e21_V_per_m2": 2.98, "asymmetry": 0.09}, "C10": {"Vzz_1e21_V_per_m2": 3.15, "asymmetry": 0.05}, "C11": {"Vzz_1e21_V_per_m2": 2.66, "asymmetry": 0.2}, "H1": {"Vzz_1e21_V_per_m2": 2.9, "asymmetry": 0.08, "isotope": "2H", "quadrupole_coupling_size_MHz": 0.201, "highest_NQR_line_MHz": 0.155}, "H2": {"Vzz_1e21_V_per_m2": 2.92, "asymmetry": 0.06, "isotope": "2H", "quadrupole_coupling_size_MHz": 0.202, "highest_NQR_line_MHz": 0.154}, "H3": {"Vzz_1e21_V_per_m2": 2.78, "asymmetry": 0.06, "isotope": "2H", "quadrupole_coupling_size_MHz": 0.192, "highest_NQR_line_MHz": 0.147}, "H4": {"Vzz_1e21_V_per_m2": 2.85, "asymmetry": 0.05, "isotope": "2H", "quadrupole_coupling_size_MHz": 0.197, "highest_NQR_line_MHz": 0.15}, "H5": {"Vzz_1e21_V_per_m2": 2.77, "asymmetry": 0.05, "isotope": "2H", "quadrupole_coupling_size_MHz": 0.192, "highest_NQR_line_MHz": 0.146}, "H6": {"Vzz_1e21_V_per_m2": 2.5, "asymmetry": 0.18, "isotope": "2H", "quadrupole_coupling_size_MHz": 0.173, "highest_NQR_line_MHz": 0.137}, "H7": {"Vzz_1e21_V_per_m2": 2.88, "asymmetry": 0.08, "isotope": "2H", "quadrupole_coupling_size_MHz": 0.199, "highest_NQR_line_MHz": 0.153}, "H8": {"Vzz_1e21_V_per_m2": 2.66, "asymmetry": 0.07, "isotope": "2H", "quadrupole_coupling_size_MHz": 0.184, "highest_NQR_line_MHz": 0.141}, "H9": {"Vzz_1e21_V_per_m2": 2.69, "asymmetry": 0.09, "isotope": "2H", "quadrupole_coupling_size_MHz": 0.186, "highest_NQR_line_MHz": 0.143}, "H10": {"Vzz_1e21_V_per_m2": 2.84, "asymmetry": 0.05, "isotope": "2H", "quadrupole_coupling_size_MHz": 0.196, "highest_NQR_line_MHz": 0.15}, "O1": {"Vzz_1e21_V_per_m2": -13.5, "asymmetry": 0.5, "isotope": "17O", "quadrupole_coupling_size_MHz": 8.33, "highest_NQR_line_MHz": 2.39}, "O2": {"Vzz_1e21_V_per_m2": -14.1, "asymmetry": 0.49, "isotope": "17O", "quadrupole_coupling_size_MHz": 8.72, "highest_NQR_line_MHz": 2.51}, "N1": {"Vzz_1e21_V_per_m2": -7.09, "asymmetry": 0.04, "Vzz_axis": "at 89° to its shortest bond (to C)", "isotope": "14N", "quadrupole_coupling_size_MHz": 3.5, "highest_NQR_line_MHz": 2.66}, "N2": {"Vzz_1e21_V_per_m2": -5.32, "asymmetry": 0.67, "Vzz_axis": "at 90° to the line to its nearest atom, an H", "isotope": "14N", "quadrupole_coupling_size_MHz": 2.63, "highest_NQR_line_MHz": 2.41}}}, "ground_state": {"method": "r²SCAN+rVV10", "program": "dft", "energy_above_hull_meV_per_atom": 171, "magnetic_order": "none"}, "notes_on_the_results": {"notes": ["By Löwdin's projections, N1's p orbital along the axis of Vzz holds 1.53 electrons, and the two across it 1.19 each on average; N2's p orbital along the axis of Vzz holds 1.54 electrons, and the two across it 1.26 each on average. These counts move charge from anions to cations, so they compare only between sites with like neighbours, and to about 0.03 electron. In our tests such counts followed large changes of a gradient, but not always those of about 10%.", "Where the asymmetry is near 1, Vzz's sign and axis say little.", "The remaining notes are on the crystal's structure and ground state.", "Its volume ends 7% smaller than in the measured structure from which it began. The calculation leaves out thermal and zero-point expansion."]}, "run_times": {"this_property": ["r²SCAN+rVV10 single point with electric field gradients (50 atoms, 90 k-points): 22 s on 16 vCPUs (AMD EPYC).", "r²SCAN+rVV10 single point (50 atoms, 90 k-points): 35 s on 16 vCPUs (AMD EPYC).", "Together these used 15 vCPU-minutes."]}}